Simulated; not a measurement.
{"formula": "Co2Rh3Ir3", "space_group": "Immm", "property": "plasma frequency and Fermi velocity", "method": {"name": "r²SCAN", "program": "The DFT code and BoltzTraP2 26.3.1", "known_error": "In our tests on 28 metals, its plasma frequencies missed the measured ones by 13% in the median and were mostly too high, most of all in the magnets Fe and FeSn, at 1.7 and 2.6 times the measured."}, "notes": ["BoltzTraP2 interpolated the bands from 12926 irreducible k-points. The sums over the Fermi surface are at 300 K, without spin–orbit coupling. The plasma frequency is Drude's, unscreened. All electrons are taken to have one mean free path λ, which isn't calculated. Correlations that make electrons heavier are left out.", "These are the figures of the magnetic order that is given, and can change much with that order.", "The remaining notes are on the crystal's structure and ground state.", "r²SCAN puts the magnetic metals Cr, Fe and Co too low in energy beside many of their compounds, so one that has been made can seem unstable, most of all where that element is among its competing phases.", "r²SCAN can give a metal moments that are too large, or that the real one lacks, and can choose the wrong order."], "structure": {"cell": {"a": 3.804, "b": 3.811, "c": 14.638}, "sites": [["Co", "4i", 0, 0, 0.249], ["Rh", "2a", 0, 0, 0], ["Rh", "4j", 0.5, 0, 0.1298], ["Ir", "2c", 0.5, 0.5, 0], ["Ir", "4j", 0.5, 0, 0.3689]], "relaxed_in": "r²SCAN", "starting_structure": "a calculated one from the Alexandria database"}, "values": {"plasma_frequency_eV": 6.31, "rms_fermi_velocity_1e5_m_per_s": 4.6, "resistivity_times_mean_free_path_1e-16_ohm_m2": 6.29, "lowest_plasma_frequency_eV": 5.71, "highest_plasma_frequency_eV": 6.67, "resistivity_times_mean_free_path_along_best_axis_1e-16_ohm_m2": 5.7, "resistivity_times_mean_free_path_along_worst_axis_1e-16_ohm_m2": 7.53, "spin_polarisation_of_current_percent": -11}, "ground_state": {"method": "r²SCAN", "program": "dft", "energy_above_hull_meV_per_atom": 50, "magnetic_order": "ferromagnetic"}, "notes_on_the_results": {"notes": ["The plasma frequency is 6.67 eV along a, 6.52 along b and 5.71 along c, with a root mean square of 6.31.", "The resistivity times λ is 5.70 × 10⁻¹⁶ Ω m² along a, 5.94 along b and 7.53 along c, with a harmonic mean of 6.29.", "The mean plasma frequency is 4.21 eV for the majority spin and 4.70 eV for the minority spin, which add in squares. In these sums the two spins have 0.39 and 0.57 states per eV and atom, with root-mean-square velocities of 4.81 and 4.45 × 10⁵ m/s. With one relaxation time, the current's spin polarisation is 11%, in favour of the minority spin."]}, "run_times": {"this_property": ["r²SCAN single point with band energies, 54 runs (8 atoms, 972 k-points, spin-polarised): from 18 s (bands at 130 k-points) to 57 s (bands at 479 k-points) on 16 vCPUs, summing to 25 min.", "BoltzTraP2, band interpolation and Boltzmann transport, 4 runs (8 atoms): from 9 s (25 bands, 130 irreducible k-points) to 53 s (26 bands, 2,236 irreducible k-points) on 4 vCPUs (AMD EPYC), summing to 97 s.", "BoltzTraP2, band interpolation and Boltzmann transport, 2 runs (8 atoms, 26 bands): 3.3 min (6,084 irreducible k-points) and 12 min (12,926 irreducible k-points) on 32 vCPUs.", "Together these used 15 vCPU-hours."]}}